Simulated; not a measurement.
{"material": "amorphous SiO₂/largely crystalline HfO₂ with an oxide layer of In, at 10.9×10¹⁴ cations/cm²", "family": "thinner and thicker dipole layers between amorphous silica and largely crystalline hafnia", "design": {"dopant": "In", "codopant": null, "share": 50, "cations": 12}, "added_cations_1e14_per_cm2": {"In": 10.88}, "method": "Learned potentials made this structure. NEP89 quenched the two films, and PET-MAD relaxed them, and then, with every mass set to 25 u, melted the middle of the stack at 5000 K, held it at 3200 K for 4.5 ps, cooled it to 1400 K in 9 ps and then to 100 K, and relaxed it. r²SCAN at 500 eV (PAW, Γ point, dipole correction) then relaxed it for up to 12 steps, towards 0.12 eV/Å. Atoms tagged 0 stayed where the potentials put them, and those tagged 2 moved as one body. The undoped stacks' and crystalline oxides' values were calculated beforehand in the DFT code, with the same PAW files. A threshold shift is the vacuum step of a blank, which is the same stack with a layer of HfO₂, less this stack's. The blank's layer has as many cations as this one. What HSE06 adds to the blank is taken from a blank with eight. No cell was tested for whether bonds still join the silica to the hafnia.", "check_against_measurements": "At this dose the method failed its check. With La, Al and Y, mean shifts from the blank were 0.37 V off, where predicting no shift gives 0.29, though the three came out in the measured order. From the stack with no layer, which wasn't the check's zero, they were 0.20 V off. The measured values were interpolated or scaled from other doses, and the other elements and quantities are unchecked at this one. No measured shift was compared for In.", "limits": "There is no silicon channel, gate metal or fixed charge, and the layer was put at the interface by hand. The potentials have no explicit long-range electrostatics. PET-MAD's energies favour large dipoles more than r²SCAN's do, so it probably exaggerates differences between layers. The slab's free faces can set its gap. The melt's height is fixed by an assumed volume for each oxide, which the added thickness mostly repeats.", "note": "This is one small glass. Its step scatters from glass to glass by 0.6 to 1.2 V, depending on the layer, so only the mean of many is a prediction. A state's shares are as the DFT code divides it among the atoms, and another division would give other shares.", "zero_of_the_shifts": "The blank only adds HfO₂ to HfO₂, which should shift nothing, yet its vacuum step lies 0.41 ± 0.05 V from that of the stack with no layer, for an unknown cause. So the zero of these shifts is unsure by about that much, and those from the blank were mostly more negative than the measured ones. This layer's mean shift is negative from the blank and positive from the stack with no layer, so the calculation doesn't show which way it moves a threshold.", "threshold_shift_of_all_cells_V": {"mean": -0.212, "standard_error": 0.07, "cells": 126, "mean_from_the_stack_with_no_layer": 0.197}, "r2SCAN": {"vacuum_step_hafnia_less_silica_eV": -1.318, "slab_gap_eV": 2.831, "highest_filled_state_shares": {"Si": 0.01, "O": 0.94, "Hf": 0.04, "In": 0.01}, "lowest_empty_state_shares": {"Si": 0.02, "O": 0.58, "Hf": 0.04, "In": 0.36}, "threshold_shift_V": -0.185, "largest_force_left_eV_per_angstrom": 0.793, "dopants": {"In": {"effective_coordination_number": 4.81, "oxygen_bond_angstrom": 2.125, "share_of_its_oxygens_on_Si": 0.35, "share_of_its_oxygens_on_Hf": 0.59}}, "Si_O_Si_bridges": 42, "oxygens_on_one_Si": 12, "O_O_bonds": 0}, "structure_from_the_learned_potentials": {"cell_angstrom": [10.5, 10.5, 30.0], "elements": "Si O O Si O O Si O O O O O O O O O O O Si Si O Si O O O O Si Si O O Si O O Si Si O Si O Si Si O O O O Si Si O O O O O O O Si Si O O O Si Si Si O O Si O O O Si O O O Si O O O O Hf O O O O Hf O O O O Hf O O O O O O Hf O Hf O O Hf O O O O Hf Hf Hf Hf Hf O Hf Hf Hf Hf O Hf Hf Hf O Hf O O O O Hf O Hf O O O O O O O O O O Hf O O Hf O Hf O O In In O O O In In O In O O O In O O In O O O In O In O O In In O O In O", "tags": "001001101000110110010000100110111011001001111000011011011100100101110101111211211112112222121222212212221121211121221122111221112212122211222112111111111111111111111111111111", "positions_angstrom": [[9.808, 4.388, 5.978], [6.827, 3.411, 7.772], [9.063, 6.75, 12.117], [0.954, 9.727, 6.425], [6.502, 7.398, 5.429], [4.949, 6.804, 9.846], [2.999, 4.505, 9.131], [2.878, 5.903, 8.334], [8.551, 7.624, 9.753], [0.759, 0.532, 5.44], [5.803, 4.938, 5.981], [9.678, 7.114, 7.433], [5.158, 5.721, 12.426], [6.321, 2.785, 12.366], [9.866, 4.404, 7.592], [2.95, 8.263, 9.266], [9.543, 1.377, 11.865], [4.779, 7.23, 7.266], [6.358, 0.833, 6.413], [8.625, 0.225, 11.166], [8.28, 4.0, 5.584], [10.03, 7.358, 5.87], [0.396, 3.266, 5.485], [7.738, 0.859, 7.312], [6.109, 4.573, 10.176], [0.888, 8.255, 5.744], [6.811, 3.658, 6.175], [9.771, 7.031, 10.67], [2.365, 9.87, 11.217], [4.859, 0.7, 7.129], [10.488, 4.292, 9.095], [2.806, 7.354, 11.835], [7.719, 5.911, 14.246], [3.263, 0.778, 7.564], [5.83, 3.433, 9.041], [3.468, 4.786, 10.678], [3.914, 7.117, 8.609], [10.159, 9.804, 7.447], [5.871, 1.661, 11.353], [6.037, 6.415, 6.624], [4.265, 3.652, 8.59], [0.294, 3.506, 12.649], [6.033, 2.014, 9.78], [1.558, 3.862, 8.967], [4.088, 7.612, 16.072], [0.844, 1.93, 6.29], [7.196, 6.24, 7.783], [6.655, 10.052, 5.432], [10.175, 5.834, 5.303], [1.655, 1.844, 11.13], [10.237, 5.655, 9.933], [2.39, 1.992, 6.853], [0.581, 7.988, 10.627], [2.876, 0.838, 10.753], [7.415, 8.677, 5.826], [9.083, 9.438, 12.012], [9.963, 3.118, 10.085], [3.178, 0.911, 9.167], [9.21, 0.554, 7.959], [8.287, 7.394, 8.201], [0.159, 2.482, 11.425], [6.299, 2.237, 5.568], [8.869, 8.301, 5.182], [2.181, 8.316, 10.734], [10.222, 1.77, 7.49], [6.876, 8.216, 13.287], [6.978, 0.411, 11.597], [4.941, 5.514, 10.824], [7.6, 8.695, 7.469], [8.907, 0.309, 9.557], [2.43, 9.941, 7.093], [8.214, 7.301, 13.411], [9.671, 2.648, 20.817], [10.187, 2.548, 16.07], [1.275, 0.228, 19.136], [6.302, 9.034, 24.807], [8.171, 6.426, 16.35], [0.924, 5.415, 19.346], [2.803, 9.037, 24.809], [8.232, 0.506, 14.686], [5.328, 3.473, 14.983], [3.754, 4.125, 15.919], [4.702, 5.141, 19.228], [4.548, 6.632, 22.804], [9.903, 5.744, 16.804], [6.242, 7.796, 19.91], [4.546, 2.634, 24.38], [9.8, 6.596, 24.765], [1.05, 9.356, 22.995], [2.8, 3.782, 24.818], [7.956, 8.0, 17.562], [6.298, 1.341, 24.751], [2.834, 0.07, 16.859], [2.8, 10.471, 23.275], [1.042, 1.386, 22.795], [6.302, 10.472, 23.278], [4.546, 1.381, 22.795], [4.828, 0.417, 14.724], [9.801, 10.476, 23.281], [9.802, 9.039, 24.813], [9.651, 5.373, 21.175], [4.551, 9.354, 22.989], [8.05, 1.385, 22.799], [4.552, 7.888, 24.385], [9.739, 4.104, 19.502], [7.906, 1.438, 20.533], [1.048, 2.634, 24.385], [6.376, 4.01, 18.566], [6.295, 3.782, 24.808], [1.163, 1.525, 20.664], [4.64, 6.603, 20.66], [7.985, 6.644, 20.689], [8.053, 7.888, 24.386], [6.316, 5.544, 21.272], [6.298, 5.222, 23.284], [2.799, 5.223, 23.291], [9.938, 9.606, 19.216], [6.662, 0.393, 17.074], [1.051, 7.89, 24.39], [9.798, 1.343, 24.756], [9.184, 7.947, 14.577], [0.99, 2.892, 18.959], [6.159, 2.524, 20.136], [9.8, 5.226, 23.292], [8.053, 6.634, 22.803], [4.589, 1.149, 20.646], [9.962, 0.18, 21.003], [2.404, 4.786, 14.439], [8.051, 4.108, 22.998], [8.054, 9.357, 22.993], [2.884, 5.399, 21.121], [2.8, 6.595, 24.761], [2.525, 2.45, 15.78], [2.796, 1.34, 24.746], [1.049, 4.109, 23.003], [6.303, 6.592, 24.756], [6.517, 9.174, 18.302], [8.22, 2.703, 18.562], [4.546, 4.105, 22.993], [8.048, 2.636, 24.385], [9.798, 3.785, 24.817], [2.74, 4.292, 19.377], [2.791, 0.233, 21.217], [1.046, 6.637, 22.807], [3.35, 6.368, 13.48], [2.803, 9.251, 18.645], [9.488, 7.977, 20.466], [6.929, 5.02, 16.918], [4.304, 1.143, 11.539], [8.482, 1.378, 16.674], [2.875, 10.266, 14.701], [8.018, 5.24, 19.244], [4.741, 1.09, 16.814], [1.042, 0.432, 14.245], [4.65, 10.414, 18.963], [2.821, 7.673, 17.092], [6.544, 10.126, 13.92], [6.323, 0.237, 21.239], [3.093, 2.577, 20.359], [1.132, 1.444, 17.205], [9.945, 0.091, 17.385], [7.984, 10.314, 19.296], [2.592, 4.874, 17.442], [1.17, 6.456, 17.445], [0.833, 8.156, 18.709], [9.818, 9.913, 13.913], [3.522, 8.262, 14.637], [5.255, 8.409, 16.843], [1.027, 7.059, 20.686], [0.955, 3.1, 14.495], [3.08, 7.858, 20.204], [4.448, 6.129, 15.508], [6.381, 4.402, 13.591], [4.765, 3.026, 17.6]]}, "structure_after_r2SCAN": {"cell_angstrom": [10.5, 10.5, 30.0], "elements": "Si O O Si O O Si O O O O O O O O O O O Si Si O Si O O O O Si Si O O Si O O Si Si O Si O Si Si O O O O Si Si O O O O O O O Si Si O O O Si Si Si O O Si O O O Si O O O Si O O O O Hf O O O O Hf O O O O Hf O O O O O O Hf O Hf O O Hf O O O O Hf Hf Hf Hf Hf O Hf Hf Hf Hf O Hf Hf Hf O Hf O O O O Hf O Hf O O O O O O O O O O Hf O O Hf O Hf O O In In O O O In In O In O O O In O O In O O O In O In O O In In O O In O", "tags": "001001101000110110010000100110111011001001111000011011011100100101110101111211211112112222121222212212221121211121221122111221112212122211222112111111111111111111111111111111", "positions_angstrom": [[9.808, 4.388, 5.978], [6.827, 3.411, 7.772], [9.444, 6.581, 12.03], [0.954, 9.727, 6.425], [6.502, 7.398, 5.429], [4.955, 6.796, 9.849], [3.002, 4.499, 9.114], [2.878, 5.903, 8.334], [8.578, 7.515, 9.759], [0.759, 0.532, 5.44], [5.803, 4.938, 5.981], [9.678, 7.114, 7.433], [5.246, 5.499, 12.337], [6.469, 2.804, 12.227], [9.866, 4.404, 7.592], [3.008, 8.307, 9.248], [9.576, 1.344, 11.806], [4.779, 7.23, 7.266], [6.358, 0.833, 6.413], [8.668, 0.193, 11.135], [8.28, 4.0, 5.584], [10.03, 7.358, 5.87], [0.396, 3.266, 5.485], [7.738, 0.859, 7.312], [6.21, 4.561, 10.047], [0.888, 8.255, 5.744], [6.811, 3.658, 6.175], [9.924, 7.026, 10.55], [2.437, 9.961, 11.204], [4.859, 0.7, 7.129], [10.545, 4.28, 9.052], [2.636, 7.549, 11.888], [7.968, 5.39, 13.963], [3.263, 0.778, 7.564], [5.829, 3.383, 9.005], [3.507, 4.815, 10.664], [3.914, 7.117, 8.609], [10.159, 9.804, 7.447], [5.898, 1.658, 11.319], [6.037, 6.415, 6.624], [4.265, 3.652, 8.59], [0.14, 3.6, 12.551], [6.016, 1.975, 9.73], [1.599, 3.794, 8.922], [4.624, 6.782, 15.558], [0.844, 1.93, 6.29], [7.196, 6.24, 7.783], [6.655, 10.052, 5.432], [10.175, 5.834, 5.303], [1.633, 1.928, 11.111], [10.507, 5.706, 9.811], [2.39, 1.992, 6.853], [0.587, 8.149, 10.426], [2.879, 0.961, 10.74], [7.415, 8.677, 5.826], [8.986, 9.351, 11.949], [9.936, 3.155, 10.034], [3.162, 0.95, 9.154], [9.21, 0.554, 7.959], [8.287, 7.394, 8.201], [0.107, 2.521, 11.388], [6.299, 2.237, 5.568], [8.869, 8.301, 5.182], [2.167, 8.441, 10.656], [10.222, 1.77, 7.49], [7.021, 7.614, 12.87], [6.974, 0.352, 11.441], [5.076, 5.45, 10.745], [7.6, 8.695, 7.469], [8.936, 0.282, 9.534], [2.43, 9.941, 7.093], [8.358, 6.808, 13.223], [9.919, 1.956, 19.992], [10.123, 2.047, 15.734], [1.266, -0.393, 18.108], [6.494, 8.274, 23.858], [8.362, 5.79, 16.103], [1.098, 4.838, 18.531], [2.996, 8.277, 23.86], [8.2, 0.134, 14.233], [5.261, 2.513, 14.664], [3.651, 3.466, 15.318], [4.803, 4.704, 18.279], [4.741, 5.872, 21.856], [10.218, 5.068, 15.812], [6.425, 7.197, 19.281], [4.739, 1.874, 23.432], [9.992, 5.836, 23.817], [1.243, 8.596, 22.047], [2.993, 3.022, 23.87], [8.477, 7.454, 17.427], [6.49, 0.581, 23.803], [3.134, -0.503, 16.074], [2.993, 9.711, 22.327], [1.235, 0.626, 21.847], [6.495, 9.712, 22.33], [4.739, 0.621, 21.846], [4.921, -0.277, 13.887], [9.994, 9.716, 22.333], [9.994, 8.279, 23.865], [9.705, 4.624, 20.249], [4.744, 8.594, 22.041], [8.243, 0.625, 21.851], [4.744, 7.128, 23.437], [10.004, 3.417, 18.634], [8.104, 0.857, 19.728], [1.24, 1.874, 23.437], [6.457, 3.548, 18.082], [6.488, 3.022, 23.86], [1.296, 0.822, 19.74], [4.782, 6.015, 19.776], [8.237, 6.085, 19.72], [8.246, 7.128, 23.437], [6.587, 4.686, 20.119], [6.491, 4.462, 22.336], [2.992, 4.463, 22.342], [9.989, 8.846, 18.264], [6.606, -0.182, 16.47], [1.244, 7.13, 23.442], [9.991, 0.583, 23.808], [9.146, 7.462, 14.5], [1.22, 2.297, 18.226], [6.24, 1.887, 19.341], [9.993, 4.466, 22.343], [8.246, 5.874, 21.855], [4.733, 0.455, 19.766], [10.09, -0.548, 20.092], [2.269, 4.712, 14.187], [8.244, 3.348, 22.05], [8.247, 8.597, 22.044], [3.133, 4.673, 20.252], [2.993, 5.835, 23.813], [2.302, 2.062, 15.001], [2.989, 0.58, 23.798], [1.242, 3.349, 22.055], [6.496, 5.832, 23.808], [6.666, 8.645, 17.714], [8.314, 2.188, 17.978], [4.738, 3.345, 22.045], [8.241, 1.876, 23.437], [9.99, 3.025, 23.869], [2.957, 3.518, 18.584], [2.927, -0.558, 20.228], [1.239, 5.877, 21.859], [3.268, 5.95, 12.969], [2.927, 8.687, 17.87], [9.838, 7.314, 19.739], [7.042, 4.246, 16.202], [4.29, 1.299, 11.5], [8.412, 0.895, 16.171], [3.096, 9.335, 13.915], [8.384, 4.849, 18.098], [4.868, 0.694, 15.844], [1.212, -0.538, 14.152], [4.828, 9.527, 18.275], [3.346, 6.965, 16.552], [6.75, 9.565, 13.287], [6.525, -0.466, 20.289], [3.216, 1.857, 19.701], [1.203, 0.569, 16.067], [9.889, -0.666, 16.339], [8.197, 9.887, 18.365], [2.607, 4.207, 16.752], [1.481, 5.879, 16.609], [1.005, 7.564, 17.68], [9.826, 9.397, 13.995], [4.111, 7.529, 14.182], [5.97, 7.369, 16.246], [1.273, 6.448, 19.821], [0.545, 3.443, 14.504], [3.203, 7.213, 19.421], [4.796, 5.247, 15.017], [6.334, 4.112, 13.813], [4.547, 2.455, 17.16]]}, "run_times": ["melt and quench of 2 cells with the learned potential PET-MAD, 64 runs (174 atoms): 3,226 to 5,689 s each on 4 vCPUs (AMD EPYC, Intel Xeon).", "r²SCAN relaxation, 127 runs (174 atoms): 132 to 1,174 s each on 16 vCPUs (AMD EPYC, Intel Xeon).", "HSE06 single point, 4 runs (174 atoms): 539 to 1,012 s each on 16 vCPUs (AMD EPYC, Intel Xeon)."]}